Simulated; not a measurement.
{"formula": "SrAuSi3", "space_group": "I4mm", "property": "sound speeds, the Debye temperature, and rough estimates of the thermal conductivity", "method": {"name": "Christoffel's equation for sound, starting from the crystal as relaxed in r²SCAN", "program": "dft", "run_in": "r²SCAN", "by_quantity": ["Debye temperature, longitudinal speed of sound, transverse speed of sound: r²SCAN, from the elastic constants"], "in_general": "The elastic constants, from strained cells in the ground state's own method, give the speeds and the Debye temperature. Cahill's model gives the conductivity of a glass, and Slack's formula a rough one for the crystal, with no scattering calculated and the anharmonicity guessed from Poisson's ratio. In our test on 51 measured crystals, with r²SCAN's elastic constants, Slack's was typically off by a factor of 2.6, either way. The ground state's own program gives the stresses. Our own scripts fit the elastic constants to them, and apply the published formulas."}, "values": {"longitudinal_sound_speed_of_a_polycrystal_in_km/s": 4.9, "shear_sound_speed_of_a_polycrystal_in_km/s": 2.71, "Debye_mean_of_the_sound_speeds_in_km/s": 3.01, "highest_sound_speed_in_any_direction_in_km/s": 5.11, "lowest_sound_speed_in_any_direction_in_km/s": 2.35, "acoustic_impedance_of_a_polycrystal_in_MRayl": 30.9, "Debye_temperature_from_the_elastic_constants_in_K": 333, "least_lattice_thermal_conductivity_at_300_K_by_Cahill's_model_in_W/(m_K)": 0.73, "lattice_thermal_conductivity_at_300_K_by_Slack's_formula_in_W/(m_K)": null}, "structure": {"cell": {"a": 4.42, "c": 9.936}, "sites": [["Sr", "2a", 0, 0, 0], ["Au", "2a", 0, 0, 0.3656], ["Si", "2a", 0, 0, 0.6195], ["Si", "4b", 0, 0.5, 0.2431]], "relaxed_in": "r²SCAN", "starting_structure": "a calculated one from the Materials Project"}, "notes_on_the_results": {"notes": ["Sound, from the elastic constants by the DFT code's r²SCAN: in a polycrystal 4.90 km/s lengthwise and 2.71 in shear, from a bulk modulus of 89.6 GPa, a shear modulus of 46.4 GPa and a density of 6.31 g/cm³. Its acoustic impedance is 30.9 MRayl.", "The three waves' speeds in km/s are 4.66, 3.10 and 2.48 along a; 4.88, 3.10 and 3.10 along c. Over all directions they range from 2.35 to 5.11.", "Debye temperature: 333 K, from a mean speed of 3.01 km/s, which is over the single crystal's directions and weights the slowest waves most.", "Cahill's model gives 0.73 W/(m K) at 300 K for the conductivity that its lattice would have as a glass, which is roughly the least that it could have.", "In r²SCAN it is a metal, whose electrons carry and scatter heat, so Slack's estimate is left out."]}, "run_times": {"this_calculation": ["r²SCAN relaxation in a fixed cell for the elastic constants, 4 runs (5 atoms, 15×15×15 k-mesh): from 54 s to 80 s (both of those: 4 steps) on 16 vCPUs (AMD EPYC), summing to 4.5 min."]}}